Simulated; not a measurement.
{"series": "A free film of a compound in the phase polar orthorhombic (Pca2₁) with (111) faces, 5 layers of cations thick, at its crystal's own lattice, with 2 × (O replaced by NH) on each face of the cell", "what_changes": "the compound", "about": "These values are gathered from the members' own records, and the series may have further members that aren't given here. A pair of members is compared in the methods that have both. The methods disagree on it if two put it in opposite orders, each by more than any stated margin, and it's otherwise too close to tell if one is within that margin. Signs are counted likewise. A percentage is null where the mean size is within the margin. Agreement between methods doesn't show that they're right.", "quantities": [{"quantity": "the film's energy over the compound's usual crystal, against free NH3 and H2O at 0 K, in meV per cation", "methods_and_checks": ["Single points, in VASP unless another code is named, on r²SCAN+rVV10 structures that the learned potential PET-MAD searched, at 0 K with static nuclei. One-shot HSE06 is HSE06's energy and levels on r²SCAN+rVV10's orbitals, without self-consistency. It hasn't been checked against measurements. A search with twice the effort, from another seed, found a lower form, by over 0.02 J/m², in 3 of 34 films with an ending or moved ions that keep their phase. The largest gain was 0.09 J/m², or 8% of their mean surface energy. The records give the forms so found, but a film with no such start may have missed as much."], "members": [{"member": "HfO2", "note": "Its faces have over 11 μC/cm² of uncancelled charge.", "r²SCAN+rVV10": 722.7, "r²SCAN": 673.2, "PBEsol": 625.3, "LDA": 683.8, "one-shot HSE06": 625.4}, {"member": "ZrO2", "note": "Its faces have over 11 μC/cm² of uncancelled charge.", "r²SCAN+rVV10": 684.0, "r²SCAN": 637.7, "PBEsol": 602.9, "LDA": 659.4, "one-shot HSE06": 605.2}, {"member": "Hf0.5Zr0.5O2", "note": "Its faces have over 11 μC/cm² of uncancelled charge.", "r²SCAN+rVV10": 702.5, "r²SCAN": 654.4, "PBEsol": 613.4, "LDA": 671.1, "one-shot HSE06": 615.3}], "agreement": {"margin": 3.0, "all methods": {"on_each_member's_sign": {"agree": 3, "disagree": 0}, "on_each_pair's_order": {"agree": 3, "disagree": 0}}, "r²SCAN against r²SCAN+rVV10": {"on_each_member's_sign": {"agree": 3, "disagree": 0}, "on_each_pair's_order": {"agree": 3, "disagree": 0}, "mean_difference": -48.0, "mean_absolute_difference_as_percent_of_the_mean_size": 6.8, "mean_absolute_difference_in_changes_between_members_as_percent_of_their_mean_size": 8.3}, "PBEsol against r²SCAN+rVV10": {"on_each_member's_sign": {"agree": 3, "disagree": 0}, "on_each_pair's_order": {"agree": 3, "disagree": 0}, "mean_difference": -89.2, "mean_absolute_difference_as_percent_of_the_mean_size": 12.7, "mean_absolute_difference_in_changes_between_members_as_percent_of_their_mean_size": 42.1}, "LDA against r²SCAN+rVV10": {"on_each_member's_sign": {"agree": 3, "disagree": 0}, "on_each_pair's_order": {"agree": 3, "disagree": 0}, "mean_difference": -31.6, "mean_absolute_difference_as_percent_of_the_mean_size": 4.5, "mean_absolute_difference_in_changes_between_members_as_percent_of_their_mean_size": 37.0}, "one-shot HSE06 against r²SCAN+rVV10": {"on_each_member's_sign": {"agree": 3, "disagree": 0}, "on_each_pair's_order": {"agree": 3, "disagree": 0}, "mean_difference": -87.8, "mean_absolute_difference_as_percent_of_the_mean_size": 12.5, "mean_absolute_difference_in_changes_between_members_as_percent_of_their_mean_size": 47.8}}}, {"quantity": "the film's gap, in eV", "methods_and_checks": ["Single points, in VASP unless another code is named, on r²SCAN+rVV10 structures that the learned potential PET-MAD searched, at 0 K with static nuclei. One-shot HSE06 is HSE06's energy and levels on r²SCAN+rVV10's orbitals, without self-consistency. The crystals' ionisation energies in HSE06, one-shot or self-consistent, against 9 from photoemission on oxides and GaN: 7% off on average (our mark is 10%), and 3 are too large in size; the changes between them are 71% off (mark 50%), and 24 of 27 go the right way. This missed our marks. A search with twice the effort, from another seed, found a lower form, by over 0.02 J/m², in 3 of 34 films with an ending or moved ions that keep their phase. The largest gain was 0.09 J/m², or 8% of their mean surface energy. The records give the forms so found, but a film with no such start may have missed as much. With hydrogen on the faces, the levels depend on which of several nearly tied arrangements is lowest. In 33 of our first 94 watered films with several forms, those within 0.1 eV of each other differed by over 0.5 eV in the vacuum's step, and by up to 1.9 eV, or 30% of an ionisation energy. One-shot gaps are wider than self-consistent ones by 10% in TiO2, 32% in CeO2, and within 5% of them in our other compounds that had both."], "members": [{"member": "HfO2", "note": "Its faces have over 11 μC/cm² of uncancelled charge.", "r²SCAN+rVV10": 3.31, "one-shot HSE06": 4.36}, {"member": "ZrO2", "note": "Its faces have over 11 μC/cm² of uncancelled charge.", "r²SCAN+rVV10": 3.19, "one-shot HSE06": 4.34}, {"member": "Hf0.5Zr0.5O2", "note": "Its faces have over 11 μC/cm² of uncancelled charge.", "r²SCAN+rVV10": 3.26, "one-shot HSE06": 4.41}], "agreement": {"margin": 0.05, "one-shot HSE06 against r²SCAN+rVV10": {"on_each_member's_sign": {"agree": 3, "disagree": 0}, "on_each_pair's_order": {"agree": 1, "disagree": 0, "too_close_to_tell": 2}, "mean_difference": 1.12, "mean_absolute_difference_as_percent_of_the_mean_size": 34.3, "mean_absolute_difference_in_changes_between_members_as_percent_of_their_mean_size": 83.3}}}, {"quantity": "the energy of the change from the bare film, against free NH3 and H2O at 0 K, in eV for each (O replaced by NH)", "methods_and_checks": ["Single points, in VASP unless another code is named, on r²SCAN+rVV10 structures that the learned potential PET-MAD searched, at 0 K with static nuclei. One-shot HSE06 is HSE06's energy and levels on r²SCAN+rVV10's orbitals, without self-consistency. It hasn't been checked against measurements. A search with twice the effort, from another seed, found a lower form, by over 0.02 J/m², in 3 of 34 films with an ending or moved ions that keep their phase. The largest gain was 0.09 J/m², or 8% of their mean surface energy. The records give the forms so found, but a film with no such start may have missed as much."], "members": [{"member": "HfO2", "note": "Its faces have over 11 μC/cm² of uncancelled charge.", "r²SCAN+rVV10": 0.918, "r²SCAN": 0.952, "PBEsol": 0.833, "LDA": 0.837, "one-shot HSE06": 0.866}, {"member": "ZrO2", "note": "Its faces have over 11 μC/cm² of uncancelled charge.", "r²SCAN+rVV10": 0.977, "r²SCAN": 1.013, "PBEsol": 0.909, "LDA": 0.906, "one-shot HSE06": 0.936}, {"member": "Hf0.5Zr0.5O2", "note": "Its faces have over 11 μC/cm² of uncancelled charge.", "r²SCAN+rVV10": 0.964, "r²SCAN": 0.997, "PBEsol": 0.878, "LDA": 0.887, "one-shot HSE06": 0.911}], "agreement": {"margin": 0.03, "all methods": {"on_each_member's_sign": {"agree": 3, "disagree": 0}, "on_each_pair's_order": {"agree": 2, "disagree": 0, "too_close_to_tell": 1}}, "r²SCAN against r²SCAN+rVV10": {"on_each_member's_sign": {"agree": 3, "disagree": 0}, "on_each_pair's_order": {"agree": 2, "disagree": 0, "too_close_to_tell": 1}, "mean_difference": 0.0343, "mean_absolute_difference_as_percent_of_the_mean_size": 3.6, "mean_absolute_difference_in_changes_between_members_as_percent_of_their_mean_size": 5.1}, "PBEsol against r²SCAN+rVV10": {"on_each_member's_sign": {"agree": 3, "disagree": 0}, "on_each_pair's_order": {"agree": 2, "disagree": 0, "too_close_to_tell": 1}, "mean_difference": -0.0797, "mean_absolute_difference_as_percent_of_the_mean_size": 8.4, "mean_absolute_difference_in_changes_between_members_as_percent_of_their_mean_size": 30.5}, "LDA against r²SCAN+rVV10": {"on_each_member's_sign": {"agree": 3, "disagree": 0}, "on_each_pair's_order": {"agree": 2, "disagree": 0, "too_close_to_tell": 1}, "mean_difference": -0.0763, "mean_absolute_difference_as_percent_of_the_mean_size": 8.0, "mean_absolute_difference_in_changes_between_members_as_percent_of_their_mean_size": 16.9}, "one-shot HSE06 against r²SCAN+rVV10": {"on_each_member's_sign": {"agree": 3, "disagree": 0}, "on_each_pair's_order": {"agree": 2, "disagree": 0, "too_close_to_tell": 1}, "mean_difference": -0.0487, "mean_absolute_difference_as_percent_of_the_mean_size": 5.1, "mean_absolute_difference_in_changes_between_members_as_percent_of_their_mean_size": 20.3}}}, {"quantity": "the vacuum's level beside the polarisation's negative face, over that beside its positive one, in eV", "methods_and_checks": ["Single points, in VASP unless another code is named, on r²SCAN+rVV10 structures that the learned potential PET-MAD searched, at 0 K with static nuclei. One-shot HSE06 is HSE06's energy and levels on r²SCAN+rVV10's orbitals, without self-consistency. It hasn't been checked against measurements. A search with twice the effort, from another seed, found a lower form, by over 0.02 J/m², in 3 of 34 films with an ending or moved ions that keep their phase. The largest gain was 0.09 J/m², or 8% of their mean surface energy. The records give the forms so found, but a film with no such start may have missed as much. With hydrogen on the faces, the levels depend on which of several nearly tied arrangements is lowest. In 33 of our first 94 watered films with several forms, those within 0.1 eV of each other differed by over 0.5 eV in the vacuum's step, and by up to 1.9 eV, or 30% of an ionisation energy."], "members": [{"member": "HfO2", "note": "Its faces have over 11 μC/cm² of uncancelled charge.", "r²SCAN+rVV10": 1.49, "r²SCAN": 1.49, "PBEsol": 1.38, "LDA": 1.4}, {"member": "ZrO2", "note": "Its faces have over 11 μC/cm² of uncancelled charge.", "r²SCAN+rVV10": 1.26, "r²SCAN": 1.26, "PBEsol": 1.16, "LDA": 1.2}, {"member": "Hf0.5Zr0.5O2", "note": "Its faces have over 11 μC/cm² of uncancelled charge.", "r²SCAN+rVV10": 1.32, "r²SCAN": 1.32, "PBEsol": 1.22, "LDA": 1.24}], "agreement": {"margin": 0.05, "all methods": {"on_each_member's_sign": {"agree": 3, "disagree": 0}, "on_each_pair's_order": {"agree": 2, "disagree": 0, "too_close_to_tell": 1}}, "r²SCAN against r²SCAN+rVV10": {"on_each_member's_sign": {"agree": 3, "disagree": 0}, "on_each_pair's_order": {"agree": 3, "disagree": 0}, "mean_difference": 0.0, "mean_absolute_difference_as_percent_of_the_mean_size": 0.0, "mean_absolute_difference_in_changes_between_members_as_percent_of_their_mean_size": 0.0}, "PBEsol against r²SCAN+rVV10": {"on_each_member's_sign": {"agree": 3, "disagree": 0}, "on_each_pair's_order": {"agree": 3, "disagree": 0}, "mean_difference": -0.103, "mean_absolute_difference_as_percent_of_the_mean_size": 7.6, "mean_absolute_difference_in_changes_between_members_as_percent_of_their_mean_size": 4.3}, "LDA against r²SCAN+rVV10": {"on_each_member's_sign": {"agree": 3, "disagree": 0}, "on_each_pair's_order": {"agree": 2, "disagree": 0, "too_close_to_tell": 1}, "mean_difference": -0.0767, "mean_absolute_difference_as_percent_of_the_mean_size": 5.7, "mean_absolute_difference_in_changes_between_members_as_percent_of_their_mean_size": 13.0}}}, {"quantity": "the polar shift in the film's middle, as a percentage of the crystal's", "methods_and_checks": ["Single points, in VASP unless another code is named, on r²SCAN+rVV10 structures that the learned potential PET-MAD searched, at 0 K with static nuclei. One-shot HSE06 is HSE06's energy and levels on r²SCAN+rVV10's orbitals, without self-consistency. It hasn't been checked against measurements. A search with twice the effort, from another seed, found a lower form, by over 0.02 J/m², in 3 of 34 films with an ending or moved ions that keep their phase. The largest gain was 0.09 J/m², or 8% of their mean surface energy. The records give the forms so found, but a film with no such start may have missed as much. With hydrogen on the faces, the levels depend on which of several nearly tied arrangements is lowest. In 33 of our first 94 watered films with several forms, those within 0.1 eV of each other differed by over 0.5 eV in the vacuum's step, and by up to 1.9 eV, or 30% of an ionisation energy."], "members": [{"member": "HfO2", "note": "Its faces have over 11 μC/cm² of uncancelled charge.", "r²SCAN+rVV10": 77.0}, {"member": "ZrO2", "note": "Its faces have over 11 μC/cm² of uncancelled charge.", "r²SCAN+rVV10": 76.0}, {"member": "Hf0.5Zr0.5O2", "note": "Its faces have over 11 μC/cm² of uncancelled charge.", "r²SCAN+rVV10": 79.0}]}]}